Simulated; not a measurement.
{"formula": "Ca2ScUO6", "space_group": "P2_1/c", "property": "magnetic ordering temperature, exchange couplings and magnons", "method": {"name": "r²SCAN+U (U = 1 eV on uranium) fit to collinear orders' energies, with a classical Monte Carlo", "program": "The DFT code and UppASD 6.0.2", "known_error": "Our tests had too few crystals with such spins to give its error."}, "notes": ["These values belong to the calculated collinear order, which may well not be the real one, and another order would have others.", "The couplings are from the energies of collinear orders, with the relaxed crystal held. 17 runs were made, in cells of up to 40 atoms. The k-meshes have 16 to 36 points.", "The Curie–Weiss temperature is much rougher than an ordering temperature, and can have the wrong sign where couplings compete.", "With the same couplings, quantum spins S would have mean-field and Curie–Weiss temperatures (S + 1)/S times as large as these classical ones.", "With a U the couplings and magnons may still be too strong. Classical spins order too low, which can hide that in the temperature.", "The remaining notes are on the crystal's structure and ground state.", "The ground state's moments on uranium are the spins alone, without the orbital moments that spin–orbit coupling brings. The real moments on uranium, and their order, may be quite different, or they may vanish.", "In our tests on UO₂, CeO₂ and CeF₃, the gap in r²SCAN+U was about 1 to 3 eV too narrow (against the measured gaps in Chen and Kaltsoyannis, J. Phys. Chem. C 126, 11426, 2022; Lukens et al., Chemical Science, 2023; and Itoh et al., Journal of Luminescence, 2009).", "With spin–orbit coupling a gap in r²SCAN+U is usually too narrow, so it needn't be nearer the real one than the gap without.", "r²SCAN+U can choose the wrong magnetic order, or give one to a crystal that really has none."], "caution": "Some of these results are doubtful; see the notes after them.", "values": {"curie_temperature_K": null}, "structure": {"cell": {"a": 5.633, "b": 5.831, "c": 9.845, "beta": 124.5}, "sites": [["Ca", "4e", 0.2338, 0.0532, 0.7491], ["Sc", "2a", 0, 0, 0], ["U", "2d", 0.5, 0, 0.5], ["O", "4e", 0.1338, 0.1998, 0.44], ["O", "4e", 0.2386, 0.6975, 0.4377], ["O", "4e", 0.3624, 0.0478, 0.2476]], "relaxed_in": "r²SCAN+U (U = 1 eV on uranium)", "starting_structure": "a calculated one from the Alexandria database"}, "ground_state": {"method": "r²SCAN+U", "program": "dft", "energy_above_hull_meV_per_atom": 0, "magnetic_order": "ferromagnetic", "kind_of_order_is_decided_in_this_method": false}, "notes_on_the_results": {"notes": ["Because of the f moments of U, none of the figures below is given as a value.", "They are fitted to E = −Σ J e·e over pairs of unit vectors, so a positive J favours parallel spins. There are 6 couplings, out to 8.1 Å, which take in those of longer bonds. The fit has no separate term for one bond within that reach, at 8.11 Å, so its coupling is either missing or taken in by others. The fit misses the energies by 0.00 meV per spin, where those energies span 0.39 meV per spin. The spins are U 1.0 μB, by the orders' net moments. Spin–orbit coupling is left out, and the functional describes the f moments of U badly, so what follows may be far from the truth. One of the orders lies 0.14 meV per spin below the calculated order.", "The chief couplings in meV, each with the first atom's number of such neighbours: U–U +0.01 (2 at 5.63 Å), +0.05 (4 at 5.72 Å), +0.01 (4 at 5.75 Å), 0.00 (2 at 5.83 Å), −0.07 (2 at 8.11 Å), −0.03 (2 at 8.11 Å).", "All of one atom's couplings add up to: U +0.07 meV.", "Cooled in UppASD, the model ends in another collinear order, 0.14 meV per spin below this order. That gain is 80.2% of the cooled state's energy. In that state the U–U pairs at 5.75 Å that are parallel in this order have a mean cosine of −1.00, and the U–U pairs at 8.11 Å that are parallel in this order have a mean cosine of −1.00.", "In a classical Monte Carlo (UppASD) the cooled state orders at 1.0 K, against 1.3 K in mean field. That state isn't the collinear order that was calculated. The Curie–Weiss temperature is +0.26 K for these classical spins.", "The remaining notes are on the crystal's structure and ground state.", "The magnetic order is undecided, since the lowest states are too close to rank with confidence.", "The gap depends on the order: in r²SCAN+U and on the same k-points, another state, with opposed spins and no net moment, has a gap that is 0.14 eV wider."]}, "run_times": {"this_property": ["r²SCAN+U single point, 16 runs (spin-polarised): from 12 s (20 atoms, 36 k-points) to 72 s (40 atoms, 16 k-points) on 16 vCPUs, summing to 12 min.", "r²SCAN+U single point (20 atoms, 36 k-points, spin-polarised): 49 s on 4 vCPUs (Intel Xeon).", "UppASD, classical Heisenberg Monte Carlo temperature scan with the model's ground state (2 spins and 16 couplings per cell, supercells of some thousands of spins): 27 s on 16 vCPUs (AMD EPYC).", "Together these used 3.3 vCPU-hours."]}}